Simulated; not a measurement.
{"formula": "La6Co13Bi", "space_group": "I4/mcm", "property": "electric field gradients and quadrupole couplings", "method": {"name": "r²SCAN", "program": "dft", "known_error": "In our tests on 74 crystals, none a known magnet or with a U, 83 quadrupole couplings lay typically 10% from the measured ones, but small ones can be far off, and in four salts with nearly degenerate d orbitals Fe's Mössbauer splittings were mostly 1.6 to 3 times too large."}, "notes": ["Spin–orbit coupling is left out, which can move the gradients at and beside Bi. In our tests it moved some heavy elements' by next to nothing, and Bi's in Bi₂Se₃ by over half.", "The gradients are those of the magnetic state, whose order, uneven filling of the orbitals or slight distortion can give a site a gradient or an asymmetry that the structure's symmetry forbids.", "The remaining notes are on the crystal's structure and ground state.", "r²SCAN puts the magnetic metals Cr, Fe and Co too low in energy beside many of their compounds, so one that has been made can seem unstable, most of all where that element is among its competing phases.", "r²SCAN can give a metal moments that are too large, or that the real one lacks, and can choose the wrong order."], "caution": "Some of these results are doubtful; see the notes after them.", "values": {"sites": null}, "structure": {"cell": {"a": 7.995, "c": 23.976}, "sites": [["La", "8f", 0, 0, 0.1011], ["La", "16l", 0.1539, 0.6539, 0.1807], ["Co", "4d", 0, 0.5, 0], ["Co", "16k", 0.0636, 0.2108, 0], ["Co", "16l", 0.1133, 0.6133, 0.4146], ["Co", "16l", 0.1787, 0.6787, 0.0539], ["Bi", "4a", 0, 0, 0.25]], "relaxed_in": "r²SCAN", "starting_structure": "a calculated one from the Materials Project"}, "ground_state": {"method": "r²SCAN", "program": "dft", "energy_above_hull_meV_per_atom": 19, "magnetic_order": "ferromagnetic"}, "notes_on_the_results": {"notes": ["The gradients are for atoms at rest. Vzz is the tensor's principal value of largest size, in 10²¹ V/m², and η its asymmetry. C_Q is the size of eQVzz/h, for ²⁰⁹Bi, which has spin 9/2 and Q = −422 mb (arXiv:2503.19488). A site's number counts its element's sites in the structure's order. None is given as a value, since a gradient at Bi didn't settle.", "The gradient at Bi didn't settle, since its Vzz of about +0.06 changes by 0.11 on a coarser mesh of k-points.", "Vzz at other sites: La1 +5.28, La2 −5.70, Co1 −1.76, Co2 −1.73, Co3 −1.97, Co4 −2.53 (with η = 0.83, so of unsure sign).", "At another element's site that isn't called unsure, a coarser mesh of k-points may change the gradient by up to a quarter, or by 0.04 × 10²¹ V/m² where it is small."]}, "run_times": {"this_property": ["r²SCAN single point with electric field gradients, 2 runs (40 atoms, spin-polarised, 800 eV cutoff): 7.2 min (72 k-points) and 13 min (147 k-points) on 16 vCPUs (AMD EPYC)."]}}